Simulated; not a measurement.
{"material": "amorphous B₀.₆La₀.₄O₀.₉₁N₀.₃₉ on monolayer WSe₂", "family": "amorphous insulators on monolayer channels", "design": {"channel": "WSe2", "host": "B", "guest": "La", "share": 0.4, "nitrogen": 0.3}, "what": "one cell of amorphous B₀.₆La₀.₄O₀.₉₁N₀.₃₉", "formula": "La20B30N20O45", "method": "Quenched from the melt with the learned potential PET-MAD, which also gave the vibrations, and relaxed with its cell in r²SCAN (our DFT code). The gap with vibrations is from one snapshot, so its difference from the gap at rest is noisy. A gap is at Γ. It passes over one filled level for every 20 anions, and up to as many empty ones that are spread over fewer than ten atoms. The optical permittivity is from r²SCAN in VASP.", "check_against_measurements": {"summary": "This method failed its check, against 20 barriers for holes by photoemission on MoS₂ and WS₂ of one or more layers. A change of insulator was 1.31 eV off (root mean square), where 0.5 was allowed and predicting no change gives 1.28. The values were 1.0 eV off, and the worst, one each of TiO₂ and ZnO, 2.5 eV. Three changes of channel on silica were 0.95 eV off, against 0.57. Six conduction edges by internal photoemission were from 0.4 eV too low to 1.4 eV too high. These figures are from before hydrogen was tethered to the anions in the melt. The channel's gap, which the barrier for electrons subtracts, is unchecked, as are the density, the permittivity and the bonds.", "properties": {}}, "caveats": ["By our own rule, a cell is partly crystallised if its cations' strongest Bragg peak is over half a perfect crystal's. Glassy ones have 0.15 to 0.4 of it, and some lie between.", "The hybrid's gaps of these glasses can miss those of real films by about 2 eV either way. Silica's is 9.9 eV against a measured 8.9 (Afanas'ev and Stesmans, 2000)."], "quench_ps": 14.1, "partly_crystallised": false, "density_g_cm3": 4.41, "optical_permittivity_zz": 3.668, "gap_ev": {"r2scan": 3.897, "hse06": 4.864, "dielectric_dependent_pbe0": 5.8, "dielectric_dependent_pbe0_with_vibrations": 5.304}, "cations": {"B": {"anions_around": 2.833, "median_bond_angstrom": 1.403}, "La": {"anions_around": 7.4, "median_bond_angstrom": 2.549}}, "largest_force_left_ev_angstrom": 0.034, "structure_from_learned_potential": {"lattice_angstrom": [[11.558, 0.0, 0.0], [0.0, 11.558, 0.0], [0.0, 0.0, 11.558]], "sites_fractional": [["La", 0.899, 0.0115, 0.6814], ["B", 0.6131, 0.8912, 0.2715], ["B", 0.804, 0.1802, 0.9271], ["B", 0.8968, 0.3746, 0.9529], ["B", 0.6425, 0.9286, 0.8479], ["O", 0.5693, 0.5692, 0.3203], ["O", 0.4531, 0.662, 0.5816], ["N", 0.371, 0.1011, 0.7773], ["B", 0.084, 0.8709, 0.4841], ["La", 0.1307, 0.5675, 0.0493], ["O", 0.4404, 0.6259, 0.0857], ["N", 0.9066, 0.4759, 0.0206], ["B", 0.0023, 0.7261, 0.2025], ["O", 0.6311, 0.3691, 0.1942], ["O", 0.2258, 0.2298, 0.4261], ["O", 0.6166, 0.7397, 0.6669], ["O", 0.4386, 0.4213, 0.4116], ["O", 0.9718, 0.0899, 0.2561], ["O", 0.2664, 0.7506, 0.5539], ["B", 0.3721, 0.6349, 0.1795], ["O", 0.347, 0.4213, 0.8668], ["B", 0.9435, 0.2461, 0.7841], ["B", 0.2264, 0.3109, 0.1218], ["B", 0.3315, 0.6549, 0.5696], ["La", 0.2837, 0.9444, 0.6392], ["La", 0.4292, 0.0882, 0.121], ["La", 0.1241, 0.6578, 0.7177], ["N", 0.9597, 0.3553, 0.8472], ["O", 0.3342, 0.2714, 0.0904], ["B", 0.3421, 0.5443, 0.858], ["O", 0.1169, 0.7521, 0.1653], ["La", 0.8133, 0.04, 0.372], ["B", 0.8553, 0.3266, 0.3554], ["O", 0.1428, 0.873, 0.3828], ["O", 0.429, 0.8161, 0.7223], ["N", 0.2491, 0.6202, 0.8851], ["N", 0.9227, 0.8219, 0.2008], ["La", 0.4386, 0.2045, 0.4537], ["N", 0.6565, 0.4994, 0.967], ["La", 0.4067, 0.7692, 0.9261], ["O", 0.5633, 0.2934, 0.5783], ["B", 0.5005, 0.7438, 0.6646], ["N", 0.1076, 0.1225, 0.0196], ["B", 0.5051, 0.4918, 0.3623], ["B", 0.6623, 0.4758, 0.8574], ["N", 0.8918, 0.4188, 0.2826], ["O", 0.3815, 0.7332, 0.2561], ["O", 0.1144, 0.4445, 0.7397], ["N", 0.9914, 0.6081, 0.2389], ["B", 0.2299, 0.2038, 0.3127], ["B", 0.6196, 0.1166, 0.9364], ["O", 0.3954, 0.9795, 0.9431], ["O", 0.0608, 0.4932, 0.3992], ["O", 0.2855, 0.5597, 0.2062], ["O", 0.6162, 0.8349, 0.917], ["O", 0.7516, 0.919, 0.7981], ["B", 0.5151, 0.9457, 0.4536], ["La", 0.8118, 0.9076, 0.0214], ["O", 0.1697, 0.8533, 0.7988], ["O", 0.2808, 0.5495, 0.5749], ["N", 0.8565, 0.6587, 0.5778], ["O", 0.3193, 0.8975, 0.1474], ["O", 0.0234, 0.2123, 0.7021], ["N", 0.9742, 0.5722, 0.8398], ["N", 0.1479, 0.3679, 0.0488], ["La", 0.6747, 0.6925, 0.4678], ["La", 0.1787, 0.6599, 0.3584], ["O", 0.1825, 0.2837, 0.2345], ["B", 0.4465, 0.039, 0.8551], ["B", 0.4012, 0.841, 0.2055], ["B", 0.9102, 0.7594, 0.5312], ["N", 0.723, 0.8973, 0.2164], ["O", 0.6652, 0.4532, 0.7481], ["O", 0.448, 0.588, 0.8195], ["La", 0.1918, 0.2804, 0.8696], ["O", 0.7853, 0.1023, 0.5529], ["O", 0.511, 0.8927, 0.2031], ["B", 0.0634, 0.0382, 0.9592], ["La", 0.0945, 0.3483, 0.5458], ["B", 0.909, 0.5776, 0.9468], ["La", 0.4899, 0.405, 0.0383], ["O", 0.8538, 0.679, 0.9804], ["N", 0.3156, 0.2784, 0.647], ["O", 0.9175, 0.4533, 0.6126], ["La", 0.4566, 0.4413, 0.6606], ["O", 0.839, 0.2779, 0.9984], ["N", 0.8448, 0.1775, 0.8099], ["N", 0.009, 0.9481, 0.9105], ["O", 0.7677, 0.7043, 0.2908], ["O", 0.5651, 0.1888, 0.2761], ["O", 0.9131, 0.2798, 0.4456], ["N", 0.4341, 0.0025, 0.5072], ["B", 0.8067, 0.8058, 0.2428], ["B", 0.8452, 0.5328, 0.5638], ["B", 0.0125, 0.4595, 0.8007], ["La", 0.7853, 0.7081, 0.7793], ["N", 0.6024, 0.895, 0.3949], ["O", 0.8491, 0.8584, 0.5099], ["O", 0.7445, 0.495, 0.5108], ["O", 0.7539, 0.2568, 0.3223], ["N", 0.5744, 0.0375, 0.8472], ["N", 0.7342, 0.0964, 0.9843], ["O", 0.5439, 0.1996, 0.9812], ["B", 0.9798, 0.5061, 0.3103], ["B", 0.055, 0.8689, 0.8255], ["O", 0.0306, 0.7602, 0.5079], ["O", 0.0842, 0.9553, 0.5644], ["B", 0.3567, 0.1916, 0.7081], ["La", 0.7627, 0.54, 0.1594], ["B", 0.6472, 0.2734, 0.2598], ["La", 0.9869, 0.2592, 0.1516], ["La", 0.118, 0.9599, 0.2003], ["La", 0.7581, 0.2982, 0.6052], ["O", 0.2845, 0.1083, 0.2707], ["O", 0.9735, 0.8094, 0.7599]]}, "structure_after_r2scan": {"lattice_angstrom": [[11.403, 0.171, 0.05], [0.171, 11.439, -0.114], [0.05, -0.114, 11.845]], "sites_fractional": [["La", 0.8968, 0.0077, 0.6822], ["B", 0.6115, 0.8978, 0.2782], ["B", 0.8062, 0.1824, 0.9205], ["B", 0.9031, 0.3731, 0.9521], ["B", 0.6402, 0.9297, 0.8464], ["O", 0.5721, 0.5681, 0.3311], ["O", 0.456, 0.6611, 0.5819], ["N", 0.3634, 0.1128, 0.7796], ["B", 0.0838, 0.8656, 0.4855], ["La", 0.1315, 0.5675, 0.0484], ["O", 0.4421, 0.6328, 0.0828], ["N", 0.9081, 0.4767, 0.0192], ["B", 0.0024, 0.7219, 0.2072], ["O", 0.6332, 0.3697, 0.1919], ["O", 0.2232, 0.2256, 0.4185], ["O", 0.6177, 0.7403, 0.6669], ["O", 0.4282, 0.4298, 0.4127], ["O", 0.9729, 0.0889, 0.2496], ["O", 0.2726, 0.7599, 0.5428], ["B", 0.3748, 0.6357, 0.1771], ["O", 0.3497, 0.4219, 0.8709], ["B", 0.9465, 0.2453, 0.7819], ["B", 0.228, 0.3096, 0.1243], ["B", 0.333, 0.6609, 0.5657], ["La", 0.2821, 0.9487, 0.6404], ["La", 0.4322, 0.0848, 0.1165], ["La", 0.1254, 0.6579, 0.72], ["N", 0.9672, 0.3527, 0.8482], ["O", 0.3387, 0.2705, 0.0946], ["B", 0.3417, 0.5459, 0.8599], ["O", 0.1185, 0.7439, 0.1692], ["La", 0.8207, 0.0376, 0.3732], ["B", 0.8531, 0.3263, 0.3553], ["O", 0.129, 0.8665, 0.3797], ["O", 0.4248, 0.817, 0.7221], ["N", 0.2456, 0.6232, 0.8888], ["N", 0.921, 0.8201, 0.1998], ["La", 0.4377, 0.2079, 0.4486], ["N", 0.6563, 0.4949, 0.9668], ["La", 0.3999, 0.7756, 0.9258], ["O", 0.5629, 0.2989, 0.5683], ["B", 0.4998, 0.7438, 0.6645], ["N", 0.1161, 0.1189, 0.0236], ["B", 0.5016, 0.4956, 0.3688], ["B", 0.6588, 0.4674, 0.8598], ["N", 0.8905, 0.4179, 0.2841], ["O", 0.3811, 0.7332, 0.2553], ["O", 0.1183, 0.4422, 0.7381], ["N", 0.9936, 0.6055, 0.2469], ["B", 0.2283, 0.1993, 0.3071], ["B", 0.6176, 0.1192, 0.9298], ["O", 0.3909, 0.9889, 0.9378], ["O", 0.0573, 0.4906, 0.4046], ["O", 0.2951, 0.5538, 0.2024], ["O", 0.6137, 0.8384, 0.9163], ["O", 0.7507, 0.915, 0.7974], ["B", 0.5155, 0.9517, 0.4591], ["La", 0.8099, 0.9061, 0.0215], ["O", 0.1701, 0.8586, 0.7983], ["O", 0.2774, 0.5581, 0.5762], ["N", 0.8613, 0.6559, 0.5837], ["O", 0.3268, 0.8863, 0.1297], ["O", 0.0256, 0.207, 0.6997], ["N", 0.9727, 0.571, 0.8407], ["N", 0.1499, 0.3668, 0.0515], ["La", 0.6812, 0.6967, 0.4695], ["La", 0.1806, 0.6505, 0.3587], ["O", 0.183, 0.2837, 0.2333], ["B", 0.442, 0.0477, 0.8523], ["B", 0.4028, 0.8381, 0.2026], ["B", 0.9157, 0.7538, 0.5365], ["N", 0.7205, 0.9052, 0.2194], ["O", 0.6595, 0.443, 0.7526], ["O", 0.4444, 0.59, 0.8156], ["La", 0.1988, 0.2763, 0.8739], ["O", 0.7907, 0.0998, 0.552], ["O", 0.5063, 0.8978, 0.2157], ["B", 0.0666, 0.0371, 0.9644], ["La", 0.0936, 0.3426, 0.5462], ["B", 0.9081, 0.5777, 0.9466], ["La", 0.488, 0.4061, 0.0407], ["O", 0.8504, 0.6816, 0.9803], ["N", 0.3155, 0.2785, 0.6361], ["O", 0.9153, 0.4466, 0.6203], ["La", 0.4541, 0.4432, 0.6607], ["O", 0.8471, 0.2752, 0.9946], ["N", 0.8429, 0.1828, 0.8042], ["N", 0.0062, 0.9494, 0.9164], ["O", 0.7607, 0.7083, 0.2867], ["O", 0.563, 0.1918, 0.2715], ["O", 0.9112, 0.2801, 0.4437], ["N", 0.4315, 0.0093, 0.5132], ["B", 0.8032, 0.809, 0.2403], ["B", 0.8463, 0.53, 0.5702], ["B", 0.0161, 0.4572, 0.8005], ["La", 0.7822, 0.7047, 0.7819], ["N", 0.6066, 0.9027, 0.3991], ["O", 0.8522, 0.8531, 0.511], ["O", 0.7447, 0.4968, 0.5168], ["O", 0.7522, 0.2569, 0.3225], ["N", 0.5714, 0.0408, 0.843], ["N", 0.735, 0.0991, 0.974], ["O", 0.5394, 0.202, 0.9788], ["B", 0.9786, 0.5038, 0.3151], ["B", 0.0541, 0.871, 0.8296], ["O", 0.0382, 0.7534, 0.5168], ["O", 0.0838, 0.9539, 0.563], ["B", 0.3551, 0.1949, 0.701], ["La", 0.7609, 0.5403, 0.1599], ["B", 0.6467, 0.2746, 0.2576], ["La", 0.9867, 0.2593, 0.1503], ["La", 0.121, 0.9539, 0.1998], ["La", 0.7573, 0.2964, 0.6051], ["O", 0.2828, 0.1008, 0.2633], ["O", 0.9734, 0.8095, 0.7661]]}, "run_times": ["r²SCAN and HSE06 on the channel in our DFT code, 2 runs (3 to 12 atoms): 24 to 45 s each on 16 vCPUs (AMD EPYC, Intel Xeon).", "melt, quench and vibrations of the glass with PET-MAD, 6 runs (115 atoms): 1,435 to 3,580 s each on 4 vCPUs (AMD EPYC, Intel Xeon).", "r²SCAN relaxation of the glass in our DFT code, 6 runs (115 atoms): 233 to 1,239 s each on 16 vCPUs (AMD EPYC, Intel Xeon).", "levels of the glass in our DFT code, once with HSE06 and twice with dielectric-dependent PBE0, 6 runs (115 atoms): 185 to 329 s each on 16 vCPUs (AMD EPYC).", "melt and quench of the film with PET-MAD, 16 runs (150 atoms): 1,401 to 4,315 s each on 4 vCPUs (AMD EPYC, Intel Xeon).", "relaxation of the sheet on the film with PET-MAD and D3, 16 runs (186 atoms): 376 to 852 s each on 4 vCPUs (AMD EPYC, Intel Xeon).", "r²SCAN+rVV10 relaxation of the stack in our DFT code, 16 runs (186 atoms): 89 to 483 s each on 16 vCPUs (AMD EPYC, Intel Xeon)."]}